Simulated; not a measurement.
{"defect": "interstitial Zn", "place": "5.9 Å into the amorphous InGa₃Zn₂O₈ from interface 2, amorphous InGa₃Zn₂O₈ over amorphous HfO₂", "stack": "amorphous HfO₂ on amorphous InGa₃Zn₂O₈", "series": ["interstitial Zn in a stack of amorphous HfO₂ on amorphous InGa₃Zn₂O₈, by its depth at interface 1, amorphous InGa₃Zn₂O₈ under amorphous HfO₂"], "model": "The clean cell has 260 atoms and is 11.0 × 11.0 Å in the plane. It repeats 14 Å of amorphous InGa₃Zn₂O₈ and 12 Å of amorphous HfO₂, with no vacuum. The periodic stack has 14 Å of amorphous InGa₃Zn₂O₈ and 12 Å of amorphous HfO₂, with two abrupt interfaces and no hydrogen. Both glasses were melted and quenched together, with walls to keep their cations from mixing, on the learned potential NEP89, and then annealed on the learned potential PET-MAD, while a restraint kept the layers from polarising along the normal. This one was chosen from 8 that r²SCAN relaxed, by their energies, gaps, built-in fields and odd coordinations. It was quenched as InGaZnO₄, and Ga then replaced half of the In, evenly in depth and on the sites with fewer neighbours. r²SCAN aged it by keeping whichever of 601 local disturbances lowered it, and relaxed its atoms and its period at a fixed area. The glass rearranged on that replacement, with atoms moving by up to 2.3 Å, so a site may have other neighbours than in the InGaZnO₄ stack. It is one model of many possible local structures.", "method": "Plane-wave PAW DFT in our DFT code, with waves that fade out about a cutoff of 510 eV and end at 561, the one k-point (¼, ¼, ¼) and 0.01 eV of Gaussian smearing. The meta-GGA r²SCAN and the screened hybrid HSE06 each relaxed all the atoms, at a fixed lattice. The learned potential PET-MAD, which knows no charge, relaxed 84 starts near this site and proposed 32 forms. Rough neutral single points, and then the relaxed states' orbitals, suggested which charges could be stable with the Fermi level between about 0.0 and 3.1 eV on HSE06's scale below. No charge past ±4 was tried, nor past ±2 in a cell that differs from the clean one only by an O atom or an added H. r²SCAN relaxed the likeliest forms, and some that were built by rule, with the charge +2 or +1. In each charge that it held, it also relaxed any new form among the lowest two that another learned potential found from those forms and 32 or more distortions. That search had two rounds, whose starts and forms are counted together, repeats included. The second had more and other distortions, and handed up to twice as many forms to r²SCAN. HSE06 relaxed the lowest of them and further starts, with the charge +2 or +1. Each charge's lowest state was then solved again, in every functional, with a free spin and a search for lower electronic states. A charge counts only if it stays at the defect. Its periodic images are removed by this study's own solution of Komsa and Pasquarello's model, with a Gaussian charge and a fitted dipole between layers of calculated permittivity, lined up at the far atoms. As a check, HSE06 relaxed each state again in a cell of twice the area, without that search. A layer's band edges are calculated apart, in the same functional on a k-mesh, and lined up by the potential at its inner atoms. They are the bulk material's, and lack a thin layer's confinement, though a monolayer's are those of the lone sheet. A crystal's have r²SCAN's shift from spin–orbit coupling, which nothing else has, and a glass's lie in the tails of its bands. No energy has vibrations or temperature.", "known_errors": "Against 10 measured levels of dangling bonds at Si and SiC under SiO₂, HSE06 was 0.58 eV off on average (28% of the gap). That failed our check, as it did no better between like cases than predicting no change. On Si its +1/0 levels were on average 0.31 eV too low (28%), and its 0/−1 levels 0.13 eV too high (12%). On SiC those of a C adatom over a second-layer C, which may not be the measured centre, were 2.01 eV too high (62%). Against 46 measured levels of main-group defects in bulk crystals, placed in the middle of such stacks' channels, HSE06 gave a value for 43, and was 0.13 eV off on average (7% of the gap). That missed our marks, but beat predicting no change between like cases. Against 24 measured levels of transition metals placed likewise, HSE06 was 0.18 eV off on average (13% of the gap). That passed our check. Against 9 measured levels in insulators, which are less surely assigned, HSE06 gave a value for 7, and was 0.54 eV off on average (8% of the insulator's calculated gap), mostly too low. That missed our marks, but beat predicting no change between like cases. Against 36 measured valence offsets at insulators, HSE06 was 0.73 eV off on average (36% of their size), mostly too low. That missed our marks, but beat predicting no change between like cases. HSE06's isotropic hyperfine couplings were a median of 22% from 9 measured ones. That missed our marks, but beat predicting no change between like cases. A 4×4 k-mesh moved r²SCAN's formation energies of seven defects by up to 0.03 eV (about 1%) in a stack on Si that is 12 Å wide, and a Si vacancy's by 0.18 eV (about 5%) in one of 11 Å. The search for forms had one round unless the method says two, and it can miss a lower one, above all in a glass. After one round, a harder search put some charge over 0.1 eV lower in r²SCAN in 18 of 70 random defects, by 0.55 eV on average (19% of those formation energies) and up to 1.3. After two, a third round did so in 8 of 50 others, by 0.47 eV on average (23% of those formation energies) and up to 1.0. A state with fewer than two unpaired electrons had our DFT code's light search for lower electronic states, and its standard one lowered none of 180 such states. In 139 defects, VASP's r²SCAN levels on the same structures differed by 0.02 eV on average (0.8% of the first layer's HSE06 gap).", "notes": ["None of the other charges that were tried gave HSE06 a deep level in that range. This cell can't show a shallow level.", "In HSE06 the valence band of amorphous HfO₂ reaches into the gap of amorphous InGa₃Zn₂O₈, to 0.24 eV, so a level or a Fermi level under that lies in that band."], "conventions": "Edges, levels and orbitals count from each functional's own valence edge of amorphous InGa₃Zn₂O₈, where that layer comes nearest to the defect. A formation energy has the Fermi level there, and exchanges atoms with hcp Zn. A solid element has its r²SCAN structure, a dense k-mesh, and no spin unless it's Cr, Mn, Fe, Co or Ni. A hybrid's energy for a metal is a doubtful zero, as the program often warned there of an unstable state, and its search lowered Co and Ni by 0.1 to 0.3 eV an atom. Atoms keep their numbers in the clean stack. The near atoms' places count from the defect's centre, with z across the layers. Each is at its periodic image nearest that, so a bond may cross the cell's edge. An IAO charge is an atom's charge in our DFT code's intrinsic atomic orbitals.", "band_edges_eV": {"HSE06": {"amorphous InGa₃Zn₂O₈": {"valence": 0.0, "conduction": 2.86}, "amorphous HfO₂": {"valence": 0.24, "conduction": 5.8}}, "HISS": {"amorphous InGa₃Zn₂O₈": {"valence": 0.0, "conduction": 3.81}, "amorphous HfO₂": {"valence": 0.31, "conduction": 6.67}}, "TASK": {"amorphous InGa₃Zn₂O₈": {"valence": 0.0, "conduction": 2.71}, "amorphous HfO₂": {"valence": 0.08, "conduction": 5.4}}, "r²SCAN": {"amorphous InGa₃Zn₂O₈": {"valence": 0.0, "conduction": 1.71}, "amorphous HfO₂": {"valence": 0.1, "conduction": 4.55}}}, "lowest held charges as the Fermi level rises through the gap of amorphous InGa₃Zn₂O₈": {"HSE06": ["+2"], "HISS": ["+2"], "TASK": ["+2"], "r²SCAN": ["+2"]}, "charge_states": [{"charge": "+2", "formation_energy_eV": {"HSE06": -5.78, "HISS": -6.99, "r²SCAN": -4.12}, "in_HSE06": {"net_spin_moment_mu_B": 0, "atoms": [{"atom": "Zn261", "bonds_angstrom": {"O69": 1.853, "O101": 1.937, "O66": 1.977, "O245": 2.06}, "bond_angles_degrees": [89.4, 96.2, 111.2, 114.0, 119.3, 120.9], "iao_charge": 1.51}, {"atom": "Ga3", "bonds_angstrom": {"O80": 1.847, "O95": 1.951, "O105": 1.993, "O78": 2.038, "O249": 2.081}, "iao_charge": 1.07, "iao_charge_in_the_clean_stack": 1.04}, {"atom": "O101", "bonds_angstrom": {"Ga22": 1.789, "Zn261": 1.937, "Zn45": 2.018}, "bond_angles_degrees": [91.7, 97.5, 102.2], "iao_charge": -1.07, "iao_charge_in_the_clean_stack": -0.92}, {"atom": "Ga22", "bonds_angstrom": {"O101": 1.789, "O228": 1.824, "O123": 1.868, "O68": 1.943}, "bond_angles_degrees": [83.2, 92.6, 98.3, 115.7, 123.0, 133.9], "iao_charge": 1.01, "iao_charge_in_the_clean_stack": 1.06}, {"atom": "O69", "bonds_angstrom": {"Zn261": 1.853, "Ga36": 1.888, "Zn43": 1.961}, "bond_angles_degrees": [94.0, 114.3, 124.5], "iao_charge": -1.15, "iao_charge_in_the_clean_stack": -0.92}], "new_bonds_angstrom": {"Ga3–O78": 2.04, "Ga22–O68": 1.94, "In25–O118": 2.35, "Ga36–O102": 2.26, "Zn51–O95": 2.24, "O66–Zn261": 1.98, "O69–Zn261": 1.85, "O101–Zn261": 1.94, "O245–Zn261": 2.06}, "broken_bonds_angstrom": {"Ga3–O101": 3.03, "Ga22–O69": 2.89}, "largest_move_of_a_host_atom_angstrom": {"within 5 Å": 0.87, "beyond": 0.36}, "included_correction_for_periodic_images_eV": 0.23, "near_atoms_angstrom": {"Zn261": [0.0, 0.0, 0.0], "O69": [-0.73, 0.86, -1.47], "O101": [1.6, 0.9, 0.62], "O66": [-1.2, -0.93, 1.27], "O245": [1.14, -1.65, -0.48], "Ga22": [1.92, 1.86, -0.86], "Zn45": [2.72, -0.75, 0.3], "In25": [-0.52, -2.84, 0.15], "Ga4": [-2.91, -0.19, 0.89], "Zn43": [0.14, 0.43, -3.17], "Zn48": [-0.55, -0.94, 3.06], "Ga36": [-2.47, 0.56, -2.13], "O220": [-3.25, -0.55, -0.86], "O235": [-2.79, 1.54, 1.44], "O240": [-1.25, -2.78, -1.82], "O228": [1.89, 1.48, -2.64], "O80": [1.45, -0.67, 3.21], "O123": [1.22, 3.57, -1.13], "Ga3": [1.87, 1.08, 3.63], "O249": [-0.01, 1.95, 3.79], "O68": [3.47, 2.84, -0.23], "O105": [2.24, 2.97, 3.11], "O95": [3.79, 1.04, 3.97], "O78": [1.37, 0.62, 5.55]}}, "change of HSE06's formation energy in a cell of twice the area, eV": 0.0, "higher_forms_without_the_electronic_search": {"r²SCAN": [{"eV_higher": 0.45, "net_spin_moment_mu_B": 0, "new_bonds_angstrom": {"Ga3–O78": 2.0, "In25–O118": 2.41, "Zn48–O79": 2.04, "Zn51–O95": 2.19, "Zn58–O63": 2.11, "O64–Hf173": 2.14, "O66–Zn261": 1.91, "O80–Zn261": 1.97, "O89–Hf174": 2.4, "O101–Zn261": 1.87, "O136–Hf147": 2.47}, "broken_bonds_angstrom": {"Ga3–O101": 3.01, "Zn48–O80": 3.28, "Zn58–O79": 2.69, "O64–Hf180": 2.97, "O109–Hf147": 3.08}}, {"eV_higher": 0.51, "net_spin_moment_mu_B": 0, "new_bonds_angstrom": {"Zn45–O96": 1.97, "Zn45–O228": 2.01, "Zn52–O220": 2.16, "O80–Zn261": 2.11, "O101–Zn261": 1.96, "O188–Zn261": 1.95, "O245–Zn261": 1.97}, "broken_bonds_angstrom": {"Zn45–O101": 3.48, "Zn45–O188": 3.77, "Zn52–O96": 2.75, "Zn59–O80": 2.49, "O67–Hf145": 3.05}}]}}], "charges_tried_and_not_held": {"HSE06": {"+1": "an electron lay in the stack's own empty states, wholly or in part"}, "r²SCAN": {"+1": "an electron lay in the stack's own empty states, wholly or in part"}}, "agreement_of_the_functionals": {"formation_energies_of_one_sign": "1 of 1"}, "run_times": ["r²SCAN relaxation in our DFT code (260 atoms): 227 s on 16 vCPUs (AMD EPYC).", "search of the defect's forms with the learned potential PET-MAD, 2 runs (261 atoms): 425 to 661 s each on 16 vCPUs (AMD EPYC, Intel Xeon).", "r²SCAN single point with a search for lower states in our DFT code (260 atoms): 201 s on 32 vCPUs (AMD EPYC).", "r²SCAN rough single points on the proposed forms in our DFT code, 8 runs (261 atoms): 232 to 350 s each on 16 vCPUs (AMD EPYC 9755, Intel Xeon 6975P-C).", "r²SCAN relaxation in our DFT code, 9 runs (260 to 261 atoms): 18 to 29 s each on one H100.", "relaxations with a learned potential, and not DFT, 2 runs (261 atoms): 14 to 20 s each on one shared H100.", "r²SCAN single point with a search for lower states in our DFT code (261 atoms): 21 s on one H100.", "HSE06 relaxation in our DFT code (260 atoms): 405 s on 32 vCPUs (AMD EPYC).", "HSE06 single point with a search for lower states in our DFT code (260 atoms): 1,134 s on 32 vCPUs (AMD EPYC).", "HSE06 relaxation in our DFT code, 3 runs (261 to 521 atoms): 28 to 68 s each on one H100.", "HSE06 single point with a search for lower states in our DFT code (261 atoms): 65 s on one H100.", "HISS single point with a search for lower states in our DFT code (261 atoms): 82 s on one H100.", "HISS single point with a search for lower states in our DFT code (260 atoms): 1,857 s on 32 vCPUs (Intel Xeon).", "TASK single point with a search for lower states in our DFT code (261 atoms): 27 s on one H100.", "TASK single point with a search for lower states in our DFT code (260 atoms): 219 s on 32 vCPUs (AMD EPYC).", "HSE06 relaxation in our DFT code (520 atoms): 54 s on one H200."]}